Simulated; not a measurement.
{"formula": "Mn4AlSiC2", "space_group": "P-6m2", "property": "relaxed structure and formation energy", "method": {"name": "r²SCAN", "program": "dft", "known_error": "On magnetic metals in our tests, it missed measured formation enthalpies by 0.08 eV per atom and volumes by 2% on average. Its competing phases and elements may have used any of our builds. Put on one zero, their energies agreed within 0.13 meV per atom in nine of ten, but about one magnetic run in fifty ended in another state."}, "notes": ["A learned potential took the relaxation's first steps, and DFT finished it. No distortion of lower symmetry was looked for, except any that an order of spins or orbitals brings, so the crystal may be unstable against one.", "The hull is built from a list of measured and predicted phases of these elements, in the same method. Most of those were relaxed by a learned potential and then loosely by DFT, which in a few left the potential's cell as it was.", "In our tests the cohesive energies of 22 transition metals missed by 0.4 eV per atom on average, and a compound carries its elements' errors in proportion.", "The states at the Fermi level are averaged over about 0.1 eV.", "A label such as Mn1 counts that element's sites, in the structure's order.", "Our list of phases has no other structure of this formula, so none was compared.", "r²SCAN can give a metal moments that are too large, or that the real one lacks, and can choose the wrong order."], "structure": {"cell": {"a": 2.841, "c": 12.417}, "sites": [["Mn", "2g", 0, 0, 0.3466], ["Mn", "2h", "1/3", "2/3", 0.1695], ["Al", "1a", 0, 0, 0], ["Si", "1d", "1/3", "2/3", 0.5], ["C", "2i", "2/3", "1/3", 0.2553]], "relaxed_in": "r²SCAN", "before_relaxation": {"source": "a calculated one from the Open Quantum Materials Database", "space_group": "P-6m2", "cell": {"a": 2.867, "c": 11.978}, "sites": [["Mn", "2g", 0, 0, 0.3486], ["Mn", "2h", "1/3", "2/3", 0.1705], ["Al", "1a", 0, 0, 0], ["Si", "1d", "1/3", "2/3", 0.5], ["C", "2i", "2/3", "1/3", 0.2564]]}}, "values": {"formation_energy_eV_per_atom": -0.155, "energy_above_hull_meV_per_atom": 78, "cohesive_energy_eV_per_atom": 4.71, "band_gap_eV": 0.0, "states_at_fermi_level_per_eV_per_atom": 0.4, "unenhanced_sommerfeld_coefficient_mJ_per_K2_per_mol_of_atoms": 0.93, "density_g_per_cm3": 5.72, "volume_Å3_per_atom": 10.85, "magnetic_order": "antiferromagnetic", "kind_of_order_is_decided_in_this_method": true, "net_moment_μB_per_formula_unit": 0.0, "dimensions_of_bonding": 3, "is_polar": false, "nearest_neighbours_Å": {"Mn–C": 1.96, "Mn–Si": 2.51, "Mn–Al": 2.67}, "neighbours": {"Mn1": "3 C at 1.99 Å, 3 Si at 2.51 Å and 9 Mn (3 at 2.74 and 6 at 2.84 Å)", "Mn2": "3 C at 1.96 Å, 3 Al at 2.67 Å and 9 Mn (3 at 2.74 and 6 at 2.84 Å)", "Al": "6 Mn at 2.67 Å and 6 Al at 2.84 Å [anticuboctahedron]", "Si": "6 Mn at 2.51 Å and 6 Si at 2.84 Å [anticuboctahedron]", "C": "6 Mn (3 at 1.96 and 3 at 1.99 Å) [CMn₆ octahedron]"}, "lowest_mixture_of_other_formulas": [{"formula": "Mn2AlC", "space_group": "P6_3/mmc", "share_of_atoms": 0.5, "formation_energy_eV_per_atom": -0.203, "structure_is_by_analogy": true}, {"formula": "Mn5Si3", "space_group": "P6_3/mcm", "share_of_atoms": 0.25, "formation_energy_eV_per_atom": -0.378, "structure_is_from": "the Materials Project"}, {"formula": "Mn3SiC", "space_group": "Cmcm", "share_of_atoms": 0.156, "formation_energy_eV_per_atom": -0.234, "structure_is_from": "Alexandria"}, {"formula": "C", "share_of_atoms": 0.094}], "energy_above_that_mixture_meV_per_atom": 78}, "notes_on_the_results": {"notes": ["Through its 3 C, each Mn shares edges with 3 Mn, and corners with 9 Mn (Mn–C–Mn 91 to 178°). That count leaves out Al and Si.", "The formation energy is relative to antiferromagnetic δ-Mn (lower in r²SCAN than its usual form), fcc Al, diamond Si and graphite."]}, "run_times": {"relaxation_and_ground_state": ["The learned potential PET-OMat, first guess at the structure, which DFT may not use (8 atoms): 8 s on 4 vCPUs (AMD EPYC).", "r²SCAN single point, 18 runs: from 8 s (8 atoms, 432 k-points, light settings) to 28 s (8 atoms, 1,156 k-points, spin-polarised) on 4 vCPUs (AMD EPYC), summing to 4.2 min.", "r²SCAN single point, 10 runs (spin-polarised): from 9 s to 16 s (both of those: 16 atoms, 288 k-points, light settings) on 16 vCPUs, summing to 1.8 min.", "r²SCAN relaxation, 7 runs (spin-polarised): from 10 s (8 atoms, 507 k-points, 6 steps) to 25 s (16 atoms, 338 k-points, 7 steps) on 16 vCPUs (AMD EPYC), summing to 1.7 min.", "r²SCAN single point with band energies (8 atoms, 1,156 k-points, bands at 338 k-points, spin-polarised): 20 s on 16 vCPUs (AMD EPYC).", "Together these used 78 vCPU-minutes."]}}